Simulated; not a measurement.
{"formula": "Sr2PtCu3", "space_group": "Pmm2", "property": "plasma frequency and Fermi velocity", "method": {"name": "r²SCAN", "program": "The DFT code and BoltzTraP2 26.3.1", "known_error": "In our tests on 28 metals, its plasma frequencies missed the measured ones by 13% in the median and were mostly too high, most of all in the magnets Fe and FeSn, at 1.7 and 2.6 times the measured."}, "notes": ["BoltzTraP2 interpolated the bands from 1734 irreducible k-points. The sums over the Fermi surface are at 300 K, without spin–orbit coupling. The plasma frequency is Drude's, unscreened. All electrons are taken to have one mean free path λ, which isn't calculated. Correlations that make electrons heavier are left out."], "values": {"plasma_frequency_eV": 4.33, "rms_fermi_velocity_1e5_m_per_s": 6.58, "resistivity_times_mean_free_path_1e-16_ohm_m2": 18.3, "lowest_plasma_frequency_eV": 3.74, "highest_plasma_frequency_eV": 4.67, "resistivity_times_mean_free_path_along_best_axis_1e-16_ohm_m2": 15.3, "resistivity_times_mean_free_path_along_worst_axis_1e-16_ohm_m2": 27.1}, "structure": {"cell": {"a": 4.231, "b": 4.263, "c": 7.383}, "sites": [["Sr", "1a", 0, 0, 0], ["Sr", "1b", 0, 0.5, 0.4815], ["Pt", "1c", 0.5, 0, 0.3259], ["Cu", "1c", 0.5, 0, 0.6634], ["Cu", "1d", 0.5, 0.5, 0.1499], ["Cu", "1d", 0.5, 0.5, 0.8228]], "relaxed_in": "r²SCAN", "starting_structure": "a calculated one from the Alexandria database"}, "ground_state": {"method": "r²SCAN", "program": "dft", "energy_above_hull_meV_per_atom": 60, "magnetic_order": "none"}, "notes_on_the_results": {"notes": ["The plasma frequency is 4.67 eV along c, 4.52 along b and 3.74 along a, with a root mean square of 4.33. On their own k-mesh, these sums have 0.37 states per eV and atom at the Fermi level.", "The resistivity times λ is 15.3 × 10⁻¹⁶ Ω m² along c, 16.2 along b and 27.1 along a, with a harmonic mean of 18.3."]}, "run_times": {"this_property": ["r²SCAN single point with band energies (6 atoms, 336 k-points, bands at 108 k-points): 27 s on 4 vCPUs (AMD EPYC).", "r²SCAN single point with band energies, 7 runs (6 atoms, 336 k-points): from 11 s (bands at 252 k-points) to 25 s (bands at 867 k-points) on 16 vCPUs (AMD EPYC), summing to 1.9 min.", "BoltzTraP2, band interpolation and Boltzmann transport, 4 runs (6 atoms): from 6 s (3 bands, 108 irreducible k-points) to 21 s (4 bands, 1,734 irreducible k-points) on 4 vCPUs (AMD EPYC), summing to 41 s.", "Together these used 34 vCPU-minutes."]}}